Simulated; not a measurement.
{"formula": "CdMoTeO6", "space_group": "P-42_1m", "property": "relaxed structure and ground state", "method": {"name": "revPBE+D3", "program": "dft", "in_general": "The crystal is relaxed with density functional theory in a plane-wave PAW code, using revPBE+D3, with spin. That is revPBE, a GGA functional, with the D3(BJ) correction for dispersion forces. DFT starts from a learned potential's guess (PET-MAD or PET-OMat) where that lies near the starting structure, and from the starting structure too where the guess goes far. A few collinear magnetic orders are tried wherever a moment survives, and the relaxation keeps the starting symmetry unless such an order lowers it. All this is at 0 K, for perfectly ordered crystals, without zero-point energy, spin–orbit coupling or a Hubbard U."}, "caution": "Some of these results are doubtful; see the notes after them.", "structure": {"cell": {"a": 5.298, "c": 9.087}, "sites": [["Cd", "2a", 0, 0, 0], ["Mo", "2c", 0, 0.5, 0.3187], ["Te", "2c", 0, 0.5, 0.7377], ["O", "4e", 0.1829, 0.6829, 0.4342], ["O", "4e", 0.2838, 0.7838, 0.7836], ["O", "4e", 0.3059, 0.8059, 0.1256]], "relaxed_in": "revPBE+D3", "starting_structure": "a measured one from the Crystallography Open Database", "before_relaxation": {"space_group": "P-42_1m", "cell": {"a": 5.286, "c": 9.066}, "sites": [["Cd", "2a", 0, 0, 0], ["Mo", "2c", 0, 0.5, 0.314], ["Te", "2c", 0, 0.5, 0.7424], ["O", "4e", 0.1803, 0.6803, 0.4299], ["O", "4e", 0.2821, 0.7821, 0.7872], ["O", "4e", 0.309, 0.809, 0.1231]]}}, "values": {"volume_Å3_per_atom": 14.17, "density_g_per_cm3": 5.62, "formation_energy_eV_per_atom": -1.456, "band_gap_eV": 3.11, "least_direct_gap_eV": 3.24, "magnetic_order": "none"}, "measured": ["Measured at an unlisted temperature: a = 5.286 Å and c = 9.066 Å (Zhao et al., Journal of Materials Chemistry C, 2013; COD 7233205). The relaxed volume is 0.7% larger. In the measured cell, the relaxed fractional coordinates put every atom within 0.05 Å of its measured place."], "notes_on_the_results": {"notes": ["Relaxed CdMoTeO₆: space group P-42_1m, 18 atoms in the primitive cell, 14.17 Å³ per atom, 5.62 g/cm³", "Neighbours: Cd has 8 O (4 at 2.23 and 4 at 2.73 Å). Mo has 4 O (2 at 1.73 and 2 at 1.87 Å) [MoO₄ tetrahedron, angles 105 to 120°]. Te has 4 O (2 at 1.91 and 2 at 2.17 Å, the nearest two 99° apart). O1 has 1 Mo at 1.73 Å. O2 has 1 Mo at 1.87 Å, 1 Te at 2.17 Å (Mo–O–Te 139°) and 2 Cd at 2.73 Å. O3 has 1 Te at 1.91 Å and 2 Cd at 2.23 Å. The shortest Cd–Cd distance is 3.75 Å and Cd–Mo 3.93 Å.", "The strongest bonds, judged by their lengths, form layers, and the shortest contact between those is O–O at 2.99 Å.", "Formation energy: −1.456 eV per atom, from hcp Cd (space group P6_3/mmc), bcc Mo (space group Im-3m), trigonal Te (space group P3_121) and O₂ molecules.", "D3's coefficients for Mo aren't steady in this crystal. As its lengths go from 85% to 102%, their change moves D3's energy by 62 meV per atom, by the program s-dftd3. In our tests of HSE06+D3, crystals in which it moved by over 8 meV per atom typically came out 2% larger in volume than in r²SCAN+rVV10, and others 3% smaller. So this cell and its energy may be false.", "Magnetism: no moments survive from a start with parallel spins.", "Band gap (revPBE+D3): 3.11 eV, indirect, from Γ to a point near k = (0.46, 0.01, 0.5). The least direct gap is 3.24 eV, at a point near k = (0.42, 0.05, 0.5). Here k is in the reciprocal axes of the conventional cell."], "on_the_method": {"caveats": ["D3's coefficients for Mo aren't steady in this crystal. As its lengths go from 85% to 102%, their change moves D3's energy by 62 meV per atom, by the program s-dftd3. In our tests of HSE06+D3, crystals in which it moved by over 8 meV per atom typically came out 2% larger in volume than in r²SCAN+rVV10, and others 3% smaller. So this cell and its energy may be false.", "D3's coefficients change steeply with this crystal's size, which may have given it a false cell, energy, modulus or magnetic order."]}}, "run_times": {"this_calculation": ["revPBE+D3 single point (18 atoms, 36 k-points, spin-polarised): 15 s on 4 vCPUs (AMD EPYC).", "revPBE+D3 relaxation (18 atoms, 36 k-points, 9 steps): 18 s on 4 vCPUs (AMD EPYC).", "revPBE+D3 relaxation (18 atoms, 150 k-points, 2 steps): 8 s on 16 vCPUs (AMD EPYC).", "revPBE+D3 single point with band energies, 3 runs (18 atoms, 36 k-points): from 10 s (bands at 22 k-points) to 28 s (bands at 44 k-points) on 4 vCPUs (AMD EPYC), summing to 54 s.", "s-dftd3, D3 dispersion energies at several volumes (18 atoms): 1 s on 4 vCPUs (AMD EPYC).", "Together these used 8.0 vCPU-minutes."]}}